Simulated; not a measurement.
{"formula": "RuIrZnGe", "space_group": "F-43m", "property": "plasma frequency and Fermi velocity", "method": {"name": "r²SCAN", "program": "The DFT code and BoltzTraP2 26.3.1", "known_error": "In our tests on 28 metals, its plasma frequencies missed the measured ones by 13% in the median and were mostly too high, most of all in the magnets Fe and FeSn, at 1.7 and 2.6 times the measured."}, "notes": ["BoltzTraP2 interpolated the bands from 145 irreducible k-points. The sums over the Fermi surface are at 300 K, without spin–orbit coupling. The plasma frequency is Drude's, unscreened. All electrons are taken to have one mean free path λ, which isn't calculated. Correlations that make electrons heavier are left out."], "values": {"plasma_frequency_eV": 6.58, "rms_fermi_velocity_1e5_m_per_s": 9.3, "resistivity_times_mean_free_path_1e-16_ohm_m2": 10.8}, "structure": {"cell": {"a": 5.996}, "sites": [["Ru", "4a", 0, 0, 0], ["Ir", "4b", 0.5, 0.5, 0.5], ["Zn", "4c", 0.25, 0.25, 0.25], ["Ge", "4d", 0.75, 0.75, 0.75]], "relaxed_in": "r²SCAN", "starting_structure": "a calculated one from the Alexandria database"}, "ground_state": {"method": "r²SCAN", "program": "dft", "energy_above_hull_meV_per_atom": 19, "magnetic_order": "none"}, "notes_on_the_results": {"notes": ["On their own k-mesh, these sums have 0.26 states per eV and atom at the Fermi level."]}, "run_times": {"this_property": ["r²SCAN single point with band energies, 3 runs (4 atoms, 9×9×9 k-mesh): from 7 s (bands at 56 k-points) to 16 s (bands at 320 k-points) on 4 vCPUs (AMD EPYC), summing to 34 s.", "BoltzTraP2, band interpolation and Boltzmann transport, 2 runs (4 atoms, 5 bands): 12 s (145 irreducible k-points) and 13 s (56 irreducible k-points) on 4 vCPUs (AMD EPYC).", "Together these used 3.9 vCPU-minutes."]}}